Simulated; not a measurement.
{"formula": "La2Si4CN6", "space_group": "Pnma", "property": "Seebeck coefficient against doping and temperature", "of": {"carriers": "holes"}, "method": {"name": "Boltzmann equation at a constant relaxation time, on HSE06's bands with spin–orbit coupling, as our own script fitted them to its levels and r²SCAN's", "program": "The DFT code and BoltzTraP2 26.3.1", "known_error": "In our only tests with gaps over 1 eV in r²SCAN, on three oxides and TiCoSb, whose gaps reach 2.2 eV, it fell short of all 14 measured coefficients, typically by a third. Our checks add no k-points between the lines that a note describes, so a value can occasionally be off by several times what they show, above all where many bands cross near an edge, as in a supercell."}, "notes": ["Each mass is that of one parabolic band with as many holes and the same conductivity or Seebeck coefficient.", "The values without an axis are for grains of all orientations side by side.", "While one sign of carrier conducts, the coefficient depends on how the relaxation time changes with energy, and not on its length. The second set of values has scattering in proportion to the density of states, which in doped crystals missed measurements by more, nearly always falling short, and sometimes had the wrong sign.", "The highest power factor is sought among the dopings of 10¹⁷ to 10²¹ per cm³ that give the coefficient the carriers' own sign, and leave the Fermi level within 0.5 eV of the gap.", "Doping only moves the Fermi level in the static crystal's bands, which is crude at 10²¹ per cm³. Phonon drag and polarons are left out, and whether the crystal can be so doped or so heated isn't calculated.", "The remaining notes are on the crystal's structure and ground state.", "The gap in r²SCAN is typically 20 to 30% too narrow, by our tests."], "structure": {"cell": {"a": 10.179, "b": 6.014, "c": 10.551}, "sites": [["La", "4c", 0.05, 0.25, 0.1047], ["La", "4c", 0.4089, 0.25, 0.0612], ["Si", "4c", 0.0172, 0.25, 0.7399], ["Si", "4c", 0.2972, 0.25, 0.5758], ["Si", "8d", 0.2275, 0.0037, 0.3305], ["C", "4c", 0.2047, 0.25, 0.7369], ["N", "4c", 0.2693, 0.25, 0.2545], ["N", "4c", 0.4648, 0.25, 0.6069], ["N", "8d", 0.0548, 0.5206, 0.3335], ["N", "8d", 0.2225, 0.51, 0.9871]], "relaxed_in": "r²SCAN", "starting_structure": "a calculated one from the Materials Project"}, "values": {"net_doping_per_cm3": [1e+18, 1e+19, 1e+20, 1e+21], "seebeck_coefficient_microvolt_per_K": {"300 K": [553, 356, 170, 49], "600 K": [651, 453, 260, 98], "900 K": [713, 515, 319, 142]}, "seebeck_coefficient_with_scattering_by_density_of_states_microvolt_per_K": {"300 K": [502, 304, 115, -16], "600 K": [584, 386, 191, 25], "900 K": [643, 445, 248, 70]}, "seebeck_coefficient_by_axis_microvolt_per_K": {"a": {"300 K": [539, 342, 154, 58], "600 K": [647, 449, 258, 119], "900 K": [723, 525, 330, 163]}, "b": {"300 K": [546, 349, 163, 41], "600 K": [641, 443, 250, 88], "900 K": [700, 502, 306, 127]}, "c": {"300 K": [586, 389, 200, 53], "600 K": [672, 474, 278, 95], "900 K": [723, 525, 328, 143]}}, "conductivity_over_relaxation_time_1e18_per_ohm_m_s": {"300 K": [0.017, 0.17, 1.6, 8.8], "600 K": [0.011, 0.11, 1.1, 7.0], "900 K": [0.0078, 0.078, 0.75, 5.7]}, "conductivity_over_relaxation_time_by_axis_1e18_per_ohm_m_s": {"a": {"300 K": [0.014, 0.14, 1.3, 5.7], "600 K": [0.0088, 0.088, 0.82, 5.3], "900 K": [0.0062, 0.062, 0.59, 4.6]}, "b": {"300 K": [0.025, 0.25, 2.3, 11], "600 K": [0.016, 0.16, 1.5, 9.1], "900 K": [0.01, 0.1, 1.0, 7.2]}, "c": {"300 K": [0.011, 0.11, 1.1, 9.4], "600 K": [0.0093, 0.093, 0.91, 6.8], "900 K": [0.0069, 0.069, 0.67, 5.3]}}, "fermi_level_below_the_valence_band_top_eV": {"300 K": [-0.11, -0.05, 0.03, 0.16], "600 K": [-0.28, -0.16, -0.03, 0.13], "900 K": [-0.48, -0.3, -0.12, 0.09]}, "conductivity_mass_in_electron_masses": {"300 K": [1.7, 1.7, 1.8, 3.2], "600 K": [2.5, 2.5, 2.6, 4.0], "900 K": [3.6, 3.6, 3.7, 5.0]}, "seebeck_mass_in_electron_masses": {"300 K": [1.6, 1.6, 1.6, 1.6], "600 K": [1.7, 1.7, 1.7, 1.8], "900 K": [1.8, 1.8, 1.8, 1.9]}, "highest_power_factor_over_relaxation_time_1e10_W_per_m_K2_s": {"300 K": 4.5, "600 K": 8.9, "900 K": 12}, "doping_at_that_power_factor_per_cm3": {"300 K": 1e+20, "600 K": 3e+20, "900 K": 6e+20}, "seebeck_coefficient_at_that_power_factor_microvolt_per_K": {"300 K": 153, "600 K": 172, "900 K": 176}, "gap_of_these_bands_eV": 3.38}, "ground_state": {"method": "r²SCAN", "program": "dft", "energy_above_hull_meV_per_atom": 0, "magnetic_order": "none"}, "notes_on_the_results": {"notes": ["The bands are r²SCAN's, corrected by a fit to HSE06's own levels at 36 k-points. Near the edges the fit misses a point that is left out of it by about 7 meV, on average.", "The bands have a gap of 3.38 eV, against a gap of 2.74 eV in r²SCAN with spin–orbit coupling. HSE06 places f bands only roughly, so these results would be unreliable if the narrow f bands of La lay near a band edge, which this calculation doesn't tell.", "Within 0.3 eV of their top, the valence bands have maxima at Γ (one valley), at the zone-boundary point k = (0.5, 0, 0) (one valley, 0.11 eV lower) and at the zone-boundary point k = (0, 0.5, 0.5) (one valley, 0.21 eV lower). Here k is in the reciprocal axes of the conventional cell. Valleys with a barrier of under 15 meV between them count as one. Where two bands cross, the interpolation can make the crossing look like a valley.", "The sums count the calculated bands' states within 1.2 eV of the band edges, with BoltzTraP2's limit on the Fermi function's argument (fd._FD_XMAX) set to 60. For the second set, our script finds the mean squared velocity at each energy in bins of 0.005 meV, on up to eight randomly shifted k-meshes.", "BoltzTraP2 interpolated the bands from 306 k-points that symmetry leaves distinct, and misses further points near the edges by about 2 meV. The crystal's lattice planes lie up to 10.6 Å apart, so each k-point near a band edge was put on a line of 16 across the zone, at right angles to those planes. As a check, the sums were repeated with lines of half as many, and with a Fourier series that is smoother from one line to the next, each time with other random shifts. That changes the given tables of Seebeck coefficients and conductivities by 2% or less, with a coefficient's size taken as at least 86 μV/K and at most 500."]}, "run_times": {"this_property": ["r²SCAN+SOC single point with band energies, 6 runs (52 atoms, 16 k-points): from 35 s (bands at 6 k-points) to 2.1 min (bands at 29 k-points) on 16 vCPUs, summing to 7.7 min.", "Gaussian-process model of a hybrid's correction to the bands, 3 runs: 1 to 2 s each on 4 vCPUs (Intel Xeon), summing to 5 s.", "HSE06+SOC single point with band energies, 5 runs (52 atoms, 12 k-points, bands at 6 k-points, light settings): 7.2 to 11 min each on 8 vCPUs, summing to 49 min.", "r²SCAN+SOC single point with band energies, 5 runs (52 atoms, 16 k-points): from 2.0 min to 5.7 min (both of those: bands at 41 k-points) on 16 vCPUs (Intel Xeon), summing to 16 min.", "BoltzTraP2, band interpolation and Boltzmann transport, 3 runs (52 atoms, 25 bands): from 14 s (165 irreducible k-points) to 20 s (306 irreducible k-points) on 4 vCPUs (AMD EPYC), summing to 52 s.", "BoltzTraP2, band interpolation and search for valleys (52 atoms, 25 bands, 106 irreducible k-points): 2 s on 4 vCPUs (AMD EPYC).", "Together these used 13 vCPU-hours."]}}